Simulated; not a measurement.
{"formula": "MnGa2", "space_group": "P4/mmm", "property": "relaxed structure and formation energy", "method": {"name": "r²SCAN", "program": "dft", "known_error": "On magnetic metals in our tests, it missed measured formation enthalpies by 0.08 eV per atom and volumes by 2% on average. Its competing phases and elements may have used one too. Put on one zero, their energies agreed within 0.13 meV per atom in nine of ten, but about one magnetic run in fifty ended in another state."}, "notes": ["A learned potential took the relaxation's first steps, and DFT finished it. No distortion of lower symmetry was looked for, except any that an order of spins or orbitals brings, so the crystal may be unstable against one.", "The hull is built from a list of measured and predicted phases of these elements, in the same method. Most of those were relaxed by a learned potential and then loosely by DFT, which in a few left the potential's cell as it was.", "In our tests the cohesive energies of 22 transition metals missed by 0.4 eV per atom on average, and a compound carries its elements' errors in proportion.", "The states at the Fermi level are averaged over about 0.1 eV.", "The formation energy is relative to antiferromagnetic δ-Mn (lower in r²SCAN than its usual form) and α-Ga.", "Our list of phases has no other structure of this formula, so none was compared.", "r²SCAN can give a metal moments that are too large, or that the real one lacks, and can choose the wrong order."], "structure": {"cell": {"a": 4.315, "c": 2.627}, "sites": [["Mn", "1a", 0, 0, 0], ["Ga", "2e", 0, 0.5, 0.5]], "relaxed_in": "r²SCAN", "before_relaxation": {"source": "a calculated one from the Alexandria database", "space_group": "P4/mmm", "cell": {"a": 4.275, "c": 2.642}, "sites": [["Mn", "1a", 0, 0, 0], ["Ga", "2e", 0, 0.5, 0.5]]}}, "values": {"formation_energy_eV_per_atom": -0.163, "energy_above_hull_meV_per_atom": 19, "cohesive_energy_eV_per_atom": 3.13, "band_gap_eV": 0.0, "states_at_fermi_level_per_eV_per_atom": 0.5, "unenhanced_sommerfeld_coefficient_mJ_per_K2_per_mol_of_atoms": 1.18, "density_g_per_cm3": 6.6, "volume_Å3_per_atom": 16.31, "magnetic_order": "antiferromagnetic", "kind_of_order_is_decided_in_this_method": true, "net_moment_μB_per_formula_unit": 0.0, "dimensions_of_bonding": 3, "is_polar": false, "nearest_neighbours_Å": {"Mn–Ga": 2.53}, "neighbours": {"Mn": "8 Ga at 2.53 Å and 2 Mn at 2.63 Å", "Ga": "4 Mn at 2.53 Å and 6 Ga (2 at 2.63 and 4 at 3.05 Å)"}, "lowest_mixture_of_other_formulas": [{"formula": "MnGa4", "space_group": "Im-3m", "share_of_atoms": 0.556, "formation_energy_eV_per_atom": -0.14, "structure_is_from": "the Materials Project"}, {"formula": "MnGa", "space_group": "P4/mmm", "share_of_atoms": 0.444, "formation_energy_eV_per_atom": -0.236, "structure_is_from": "the Materials Project"}], "energy_above_that_mixture_meV_per_atom": 19}, "notes_on_the_results": {"notes": ["The relaxed crystal is itself among the listed phases, one from Alexandria."]}, "run_times": {"relaxation_and_ground_state": ["The learned potential PET-OMat, first guess at the structure, which DFT may not use (3 atoms): 9 s on 4 vCPUs (AMD EPYC).", "r²SCAN single point, 20 runs: from 4 s (3 atoms, 180 k-points, spin-polarised) to 23 s (6 atoms, 864 k-points, spin-polarised) on 4 vCPUs, summing to 2.8 min.", "r²SCAN relaxation, 5 runs (spin-polarised): from 19 s (6 atoms, 832 k-points, 5 steps) to 35 s (3 atoms, 4,114 k-points, 5 steps) on 4 vCPUs (Intel Xeon), summing to 2.1 min.", "r²SCAN single point with band energies (6 atoms, 832 k-points, bands at 228 k-points, spin-polarised): 23 s on 4 vCPUs (Intel Xeon Platinum 8488C).", "Together these used 22 vCPU-minutes."]}}